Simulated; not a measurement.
{"formula": "RaSi7N10", "space_group": "Pc", "property": "relaxed structure and formation energy", "method": {"name": "r²SCAN", "program": "dft", "known_error": "On compounds other than oxides and halides in our tests, it missed measured formation enthalpies by 0.06 eV per atom and volumes by 1.6% on average."}, "notes": ["A learned potential took the relaxation's first steps, and DFT finished it. No distortion of lower symmetry was looked for, except any that an order of spins or orbitals brings, so the crystal may be unstable against one.", "The values with spin–orbit coupling rest on a further run, with no atom moved. All the others leave it out.", "The hull is built from a list of measured and predicted phases of these elements, in the same method. Most of those were relaxed by a learned potential and then loosely by DFT, which in a few left the potential's cell as it was.", "A label such as Si1 counts that element's sites, in the structure's order.", "The formation energy is relative to bcc Ra, diamond Si and N₂ molecules.", "Our list of phases has no other structure of this formula, so none was compared.", "Nearly all the compounds of Ra from which the hull is built are copies of like elements' compounds, so a missing competing phase is likelier than usual.", "Radium has no stable isotope, so this crystal is radioactive.", "The gap in r²SCAN is typically 20 to 30% too narrow, by our tests."], "structure": {"cell": {"a": 6.89, "b": 6.731, "c": 9.644, "beta": 106.26}, "sites": [["Ra", "2a", -0.0017, 0.1062, 0.0021], ["Si", "2a", 0.1087, 0.3761, 0.368], ["Si", "2a", 0.2912, 0.3656, 0.6826], ["Si", "2a", 0.4183, 0.0275, 0.3468], ["Si", "2a", 0.474, 0.3716, 0.9877], ["Si", "2a", 0.599, 0.0279, 0.6584], ["Si", "2a", 0.6612, 0.3816, 0.2913], ["Si", "2a", 0.8482, 0.3935, 0.6024], ["N", "2a", 0.0697, 0.3894, 0.5438], ["N", "2a", 0.2156, 0.1613, 0.3448], ["N", "2a", 0.2544, 0.416, 0.8513], ["N", "2a", 0.3891, 0.1328, 0.6997], ["N", "2a", 0.4597, 0.4633, 0.1511], ["N", "2a", 0.5105, 0.1171, 0.0026], ["N", "2a", 0.6343, 0.1314, 0.3085], ["N", "2a", 0.6725, 0.4995, 0.9513], ["N", "2a", 0.7956, 0.1691, 0.657], ["N", "2a", 0.8791, 0.4234, 0.2388]], "relaxed_in": "r²SCAN", "before_relaxation": {"source": "a guess, made by putting other elements into another crystal's structure, with its cell estimated from like compounds, by learned potentials and a fit to DFT's volumes", "space_group": "Pc", "cell": {"a": 6.904, "b": 6.741, "c": 9.655, "beta": 106.12}, "sites": [["Ra", "2a", 0, 0.1084, 0], ["Si", "2a", 0.1084, 0.3765, 0.3681], ["Si", "2a", 0.2913, 0.3663, 0.6824], ["Si", "2a", 0.4189, 0.0279, 0.3469], ["Si", "2a", 0.474, 0.3723, 0.9879], ["Si", "2a", 0.5975, 0.0281, 0.6574], ["Si", "2a", 0.6612, 0.3819, 0.2913], ["Si", "2a", 0.8481, 0.3933, 0.6022], ["N", "2a", 0.0701, 0.39, 0.5445], ["N", "2a", 0.2158, 0.1615, 0.3453], ["N", "2a", 0.2549, 0.4162, 0.8515], ["N", "2a", 0.3887, 0.1333, 0.6995], ["N", "2a", 0.4599, 0.4626, 0.1514], ["N", "2a", 0.5091, 0.1176, 0.0023], ["N", "2a", 0.6344, 0.1315, 0.3083], ["N", "2a", 0.6725, 0.4993, 0.9511], ["N", "2a", 0.7943, 0.1686, 0.655], ["N", "2a", 0.8791, 0.4246, 0.2394]]}}, "values": {"formation_energy_eV_per_atom": -1.335, "energy_above_hull_meV_per_atom": 0, "cohesive_energy_eV_per_atom": 5.89, "band_gap_eV": 4.69, "gap_is_direct": false, "least_direct_gap_eV": 4.9, "density_g_per_cm3": 4.35, "volume_Å3_per_atom": 11.93, "magnetic_order": "none", "formation_energy_with_spin_orbit_eV_per_atom": -1.335, "band_gap_with_spin_orbit_eV": 4.69, "least_direct_gap_with_spin_orbit_eV": 4.91, "dimensions_of_bonding": 3, "is_polar": true, "nearest_neighbours_Å": {"Si–N": 1.66, "Ra–N": 2.96}, "neighbours": {"Ra": "13 N at 2.96 to 3.53 Å [2 more N at 3.92 to 4.00 Å]", "Si1, Si2, Si4, Si6 and Si7": "4 N at 1.67 to 1.79 Å [SiN₄ tetrahedron, angles 101 to 118°]", "Si3 and Si5": "4 N at 1.66 to 1.77 Å and 1 Si at 2.50 Å [SiN₄, with angles of 89 to 122°]", "N1 and N6": "3 Si at 1.73 to 1.79 Å and 2 Ra at 3.36 to 3.53 Å", "N2 and N9": "2 Si at 1.66 to 1.67 Å (140 to 151° apart) and 2 Ra at 2.96 to 3.26 Å", "N3, N4, N7, N8 and N10": "3 Si at 1.70 to 1.77 Å and 1 Ra at 3.12 to 3.42 Å", "N5": "3 Si (2 at 1.72 and 1 at 1.73 Å)"}, "shortest_distances_of_other_pairs_Å": {"Ra–Si": 3.6}, "lowest_mixture_of_other_formulas": [{"formula": "Si3N4", "space_group": "P6_3/m", "share_of_atoms": 0.583, "formation_energy_eV_per_atom": -1.283, "structure_is_from": "the Materials Project"}, {"formula": "Ra2Si5N8", "space_group": "Pmn2_1", "share_of_atoms": 0.417, "formation_energy_eV_per_atom": -1.294, "structure_is_by_analogy": true}], "energy_above_that_mixture_meV_per_atom": -48}, "notes_on_the_results": {"notes": ["Through its 13 N, Ra shares a face with 1 Si, edges with 2 Ra and 13 Si, and corners with 4 Ra and 6 Si. Through its 4 N, each Si shares a face with 0 to 1 Ra, edges with 0 to 3 Ra and 0 to 1 Si, and corners with 0 to 3 Ra and 5 to 8 Si (Si–N–Si 110 to 151°).", "The relaxed crystal is itself among the listed phases, one built by analogy with a form of BaSi₇N₁₀.", "No moments survive from a start with parallel spins.", "The band gap is indirect, from the zone-boundary point k = (0.5, 0.5, 0) to Γ. The least direct gap lies at Γ. Here k is in the reciprocal axes of the conventional cell."]}, "run_times": {"relaxation_and_ground_state": ["The learned potential PET-MAD, first guess at the structure, which DFT may not use (36 atoms): 21 s on 4 vCPUs (AMD EPYC).", "r²SCAN single point, 2 runs (36 atoms): 28 s (90 k-points) and 55 s (24 k-points, spin-polarised) on 16 vCPUs (Intel Xeon).", "r²SCAN single point (36 atoms, 18 k-points): 31 s on 4 vCPUs (Intel Xeon).", "r²SCAN relaxation (36 atoms, 24 k-points, 7 steps): 1.9 min on 16 vCPUs (Intel Xeon).", "r²SCAN single point with band energies, 2 runs (36 atoms, 24 k-points): 19 s (bands at 10 k-points) and 32 s (bands at 64 k-points) on 16 vCPUs.", "r²SCAN+SOC single point with band energies (36 atoms, 18 k-points, bands at 12 k-points): 3.4 min on 16 vCPUs (Intel Xeon).", "Together these used 2.1 vCPU-hours."]}}